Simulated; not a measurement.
{"formula": "Sc2TeO6", "space_group": "P321", "property": "phonon spectrum", "method": {"name": "harmonic phonons by finite displacements in r²SCAN", "program": "The DFT code for the forces and phonopy 4.13 for the interpolation, with our own scripts for the force constants and sums", "known_error": "In our tests of r²SCAN on insulators without moments, the highest optical frequency at Γ, without any longitudinal shift, was typically 1.3% from the measured one (91 crystals) and the entropy at 298 K 1.2% (62), with nine in ten within about 6 and 4%, but one soft polar mode was 30% too low."}, "notes": ["The force constants are from frozen waves at 6 distinct wavevectors, on a superlattice that is at least 17 Å across.", "The LO–TO splitting is from Born charges and ε∞ found by perturbation theory with r²SCAN.", "The optical frequencies at Γ are without the shift of the longitudinal modes.", "The sums over the modes are given whether or not the crystal survives to each temperature, and leave out anharmonicity and thermal expansion.", "An instability between the calculated wavevectors could be missed, as could a weak one to a uniform strain.", "The Debye temperature is that of a Debye spectrum with the same mean frequency, and can lie far from the usual one, which rests on the sound waves.", "The dispersion's lines are in the reciprocal axes of the conventional cell, and run from Γ up to the wave that doubles the primitive cell. A point with * is interpolated, which is least sure for the lowest branches, and can make a real mode imaginary. At ζ = 0 the longitudinal modes have their shift for that direction.", "The values leave out spin–orbit coupling.", "The remaining notes are on the crystal's structure and ground state.", "The gap in r²SCAN is typically 20 to 30% too narrow, by our tests."], "structure": {"cell": {"a": 8.762, "c": 4.81}, "sites": [["Sc", "3e", 0.3708, 0, 0], ["Sc", "3f", 0.7064, 0, 0.5], ["Te", "1a", 0, 0, 0], ["Te", "2d", "1/3", "2/3", 0.4972], ["O", "6g", 0.0904, 0.2098, 0.2192], ["O", "6g", 0.1244, 0.5806, 0.2735], ["O", "6g", 0.2226, 0.4562, 0.7206]], "relaxed_in": "r²SCAN", "starting_structure": "a calculated one from the Materials Project"}, "values": {"has_imaginary_modes": false, "highest_frequency_cm-1": 795, "optical_frequencies_at_gamma_cm-1": [116, 123, 123, 132, 142, 142, 165, 180, 180, 180, 184, 201, 201, 223, 230, 230, 246, 246, 254, 254, 265, 265, 279, 289, 289, 299, 313, 313, 313, 318, 322, 322, 331, 331, 336, 336, 343, 359, 373, 373, 383, 408, 417, 423, 426, 426, 426, 444, 444, 456, 456, 480, 480, 507, 514, 532, 532, 559, 559, 583, 587, 587, 614, 616, 616, 627, 645, 653, 653, 668, 668, 720, 720, 726, 733, 733, 739, 780], "highest_longitudinal_frequency_at_gamma_cm-1": 795, "frequencies_at_zone_boundary_cm-1": {"M": [75, 84, 85, 88, 109, 115, 142, 143, 166, 169, 179, 181, 185, 201, 203, 214, 220, 227, 227, 242, 242, 242, 247, 254, 261, 261, 276, 286, 298, 304, 317, 317, 320, 320, 326, 329, 336, 343, 361, 362, 366, 370, 383, 385, 400, 412, 418, 422, 438, 440, 456, 457, 458, 476, 476, 507, 512, 518, 537, 539, 554, 560, 587, 610, 615, 618, 619, 622, 637, 644, 652, 655, 658, 695, 713, 728, 728, 735, 755, 771, 783], "L": [99, 107, 107, 118, 123, 136, 138, 149, 160, 174, 176, 182, 187, 187, 204, 207, 218, 222, 229, 234, 241, 241, 249, 257, 263, 277, 278, 280, 293, 294, 306, 312, 318, 319, 324, 329, 338, 342, 348, 362, 364, 368, 375, 383, 400, 423, 427, 429, 438, 449, 450, 460, 465, 471, 483, 495, 502, 502, 522, 530, 530, 542, 559, 588, 596, 608, 629, 639, 640, 647, 648, 651, 704, 707, 711, 717, 722, 732, 747, 755, 782], "A": [108, 109, 109, 134, 134, 135, 138, 138, 150, 175, 175, 192, 192, 196, 200, 205, 210, 210, 216, 216, 238, 238, 241, 241, 267, 288, 288, 288, 296, 296, 298, 307, 313, 326, 326, 337, 346, 346, 349, 363, 370, 370, 385, 385, 390, 413, 413, 432, 432, 452, 455, 464, 464, 484, 484, 488, 491, 515, 515, 536, 539, 548, 548, 595, 595, 618, 618, 618, 647, 647, 653, 653, 692, 703, 711, 711, 736, 736, 738, 760, 791]}, "dispersion_cm-1": {"(ζ, 0, 0)": {"ζ = 0": [0, 0, 0, 116, 123, 123, 132, 142, 143, 165, 180, 180, 180, 184, 201, 205, 223, 230, 234, 246, 247, 254, 255, 265, 269, 279, 289, 298, 299, 313, 313, 313, 318, 322, 331, 331, 335, 336, 343, 348, 359, 373, 382, 383, 408, 417, 423, 426, 426, 443, 444, 454, 456, 473, 480, 507, 514, 514, 532, 548, 559, 581, 583, 587, 614, 615, 616, 623, 627, 645, 653, 665, 668, 707, 720, 723, 726, 733, 739, 780, 781], "ζ = 1/4*": [42, 45, 79, 109, 111, 115, 126, 153, 154, 172, 176, 179, 181, 191, 204, 209, 226, 226, 229, 245, 247, 250, 252, 257, 261, 276, 285, 288, 299, 306, 311, 314, 317, 324, 328, 333, 335, 340, 351, 353, 365, 371, 383, 386, 403, 414, 422, 423, 430, 445, 447, 455, 461, 475, 478, 506, 512, 517, 534, 545, 557, 564, 587, 602, 615, 617, 619, 622, 628, 645, 653, 662, 663, 700, 716, 726, 730, 731, 748, 776, 783], "ζ = 1/2": [75, 84, 85, 88, 109, 115, 142, 143, 166, 169, 179, 181, 185, 201, 203, 214, 220, 227, 227, 242, 242, 242, 247, 254, 261, 261, 276, 286, 298, 304, 317, 317, 320, 320, 326, 329, 336, 343, 361, 362, 366, 370, 383, 385, 400, 412, 418, 422, 438, 440, 456, 457, 458, 476, 476, 507, 512, 518, 537, 539, 554, 560, 587, 610, 615, 618, 619, 622, 637, 644, 652, 655, 658, 695, 713, 728, 728, 735, 755, 771, 783]}, "(ζ, ζ, 0)": {"ζ = 0": [0, 0, 0, 116, 123, 123, 132, 142, 143, 165, 180, 180, 180, 184, 201, 205, 223, 230, 234, 246, 247, 254, 255, 265, 269, 279, 289, 298, 299, 313, 313, 313, 318, 322, 331, 331, 335, 336, 343, 348, 359, 373, 382, 383, 408, 417, 423, 426, 426, 443, 444, 454, 456, 473, 480, 507, 514, 514, 532, 548, 559, 581, 583, 587, 614, 615, 616, 623, 627, 645, 653, 665, 668, 707, 720, 723, 726, 733, 739, 780, 781], "ζ = 1/3*": [80, 90, 90, 93, 101, 101, 152, 152, 158, 173, 178, 178, 196, 201, 201, 220, 221, 221, 230, 230, 233, 242, 242, 254, 262, 262, 267, 300, 300, 308, 311, 315, 315, 329, 329, 330, 336, 336, 363, 363, 364, 373, 383, 383, 400, 410, 419, 419, 445, 445, 451, 457, 457, 475, 477, 512, 512, 512, 540, 540, 555, 555, 586, 606, 617, 617, 623, 623, 641, 644, 653, 653, 654, 704, 704, 729, 729, 734, 764, 764, 783], "ζ = 1/2": [75, 84, 85, 88, 109, 115, 142, 143, 166, 169, 179, 181, 185, 201, 203, 214, 220, 227, 227, 242, 242, 242, 247, 254, 261, 261, 276, 286, 298, 304, 317, 317, 320, 320, 326, 329, 336, 343, 361, 362, 366, 370, 383, 385, 400, 412, 418, 422, 438, 440, 456, 457, 458, 476, 476, 507, 512, 518, 537, 539, 554, 560, 587, 610, 615, 618, 619, 622, 637, 644, 652, 655, 658, 695, 713, 728, 728, 735, 755, 771, 783]}, "(0, 0, ζ)": {"ζ = 0": [0, 0, 0, 116, 123, 123, 132, 142, 142, 165, 180, 180, 184, 189, 201, 201, 230, 230, 238, 246, 246, 254, 254, 265, 265, 279, 289, 289, 313, 313, 313, 313, 320, 322, 322, 331, 331, 336, 336, 351, 359, 373, 373, 400, 408, 423, 423, 426, 426, 444, 444, 456, 456, 480, 480, 498, 507, 530, 532, 532, 559, 559, 583, 587, 587, 616, 616, 627, 628, 653, 653, 668, 668, 720, 720, 726, 729, 733, 733, 780, 795], "ζ = 1/4": [67, 70, 107, 121, 123, 124, 127, 147, 158, 164, 176, 182, 187, 188, 197, 203, 211, 229, 230, 237, 239, 243, 248, 256, 265, 276, 283, 288, 302, 304, 313, 314, 319, 323, 326, 335, 337, 346, 353, 362, 362, 364, 370, 393, 404, 413, 422, 435, 438, 442, 444, 454, 464, 475, 485, 494, 501, 523, 529, 530, 547, 559, 561, 585, 587, 609, 620, 625, 648, 650, 656, 663, 690, 698, 713, 716, 726, 734, 746, 772, 793], "ζ = 1/2": [108, 109, 109, 134, 134, 135, 138, 138, 150, 175, 175, 192, 192, 196, 200, 205, 210, 210, 216, 216, 238, 238, 241, 241, 267, 288, 288, 288, 296, 296, 298, 307, 313, 326, 326, 337, 346, 346, 349, 363, 370, 370, 385, 385, 390, 413, 413, 432, 432, 452, 455, 464, 464, 484, 484, 488, 491, 515, 515, 536, 539, 548, 548, 595, 595, 618, 618, 618, 647, 647, 653, 653, 692, 703, 711, 711, 736, 736, 738, 760, 791]}}, "density_of_states": {"bin_width_cm-1": 40, "percent_of_modes": [0, 1, 5, 5, 7, 8, 7, 9, 8, 5, 6, 6, 5, 5, 3, 5, 4, 4, 5, 2]}, "mean_frequency_cm-1": 397, "mean_frequency_by_element_cm-1": {"Sc": 273, "Te": 261, "O": 461}, "debye_temperature_of_the_mean_frequency_K": 761, "widest_gap_cm-1": 0, "zero_point_energy_meV_per_atom": 73.8, "vibrational_free_energy_meV_per_atom": {"50 K": 74, "100 K": 73, "200 K": 66, "298 K": 53, "600 K": -23, "1000 K": -178}, "vibrational_entropy_J_per_K_mol_atoms": {"50 K": 0.6, "100 K": 3.1, "200 K": 9.9, "298 K": 16.3, "600 K": 30.9, "1000 K": 42.9}, "isochoric_heat_capacity_J_per_K_mol_atoms": {"50 K": 1.7, "100 K": 6.1, "200 K": 13.8, "298 K": 18.2, "600 K": 22.8, "1000 K": 24.1}, "isochoric_specific_heat_at_298_K_J_per_g_K": 0.522, "mean_on_site_force_constant_N_per_m": {"Sc": 233, "Te": 768, "O": 232}, "rms_displacement_along_one_axis_at_298_K_Å": {"Sc": 0.067, "Te": 0.056, "O": 0.077}, "rms_displacement_along_one_axis_at_0_K_Å": {"Sc": 0.041, "Te": 0.028, "O": 0.054}, "rms_displacement_by_axis_at_298_K_Å": {"Sc": {"c": 0.067, "perpendicular to c": 0.067}, "Te": {"c": 0.059, "perpendicular to c": 0.054}, "O": {"c": 0.079, "perpendicular to c": 0.076}}}, "ground_state": {"method": "r²SCAN", "program": "dft", "energy_above_hull_meV_per_atom": 0, "magnetic_order": "none"}, "notes_on_the_results": {"notes": ["The zone's boundary is listed only where a wave doubles the cell. The softest mode there has 42% of its kinetic energy on Te, 29% on O and 29% on Sc.", "The spectrum has no gap wider than 6 cm⁻¹."]}, "run_times": {"this_property": ["r²SCAN single point (27 atoms, 96 k-points): 47 s on 4 vCPUs (AMD EPYC).", "r²SCAN single point, 182 runs: from 14 s (27 atoms, 96 k-points) to 1.8 min (108 atoms, 24 k-points) on 16 vCPUs, summing to 2.7 h.", "r²SCAN DFPT permittivity and Born charges with their ground state (27 atoms, 36 k-points, further k-points of its own for the field's response): 22 s on 16 vCPUs (AMD EPYC).", "phonopy, phonon spectrum and thermal properties from given force constants (27 atoms): 8 s on 4 vCPUs (AMD EPYC).", "phonopy, phonon density of states from given force constants (27 atoms): 4 s on 4 vCPUs (AMD EPYC).", "phonopy, phonon dispersion from given force constants (27 atoms): 2 s on 4 vCPUs (AMD EPYC).", "Together these used 43 vCPU-hours."]}}